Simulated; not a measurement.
{"material": "amorphous Hf₅₇Si₃₅Sr₈ oxide", "nominal_atomic_percent": {"Hf": 19.52, "O": 65.75, "Si": 11.99, "Sr": 2.74}, "how_its_cells_were_made": "The learned potential PET-MAD-S 1.6 cooled 6 melts of about 100 atoms (starting temperature 4200 to 4500 K) at 93 to 98 K/ps, with its pressure corrected to DFT's, to 45% of their starting temperature, and then to 300 K in a few ps. VASP, in r²SCAN+rVV10 without spin, then relaxed each glass's atoms and volume at 0 K. Springs kept the hot anions from pairing. So fast a quench leaves more disorder than a real glass has, and the composition may really crystallise or unmix.", "cell": "Number 3 of 6. One cell's values scatter about the glass's.", "atoms_in_the_cell": {"Hf": 20, "O": 66, "Si": 12, "Sr": 2}, "structure": {"method": "A learned potential's quench, last relaxed in r²SCAN+rVV10 by our DFT code.", "cubic_cell_side_angstrom": 11.044, "positions_angstrom": {"Hf": [[2.23, 0.91, 9.16], [2.42, 6.13, 7.23], [7.81, 10.79, 10.91], [7.25, 3.16, 7.06], [4.61, 3.75, 9.26], [3.7, 7.8, 4.53], [5.31, 8.11, 1.85], [0.32, 7.62, 9.62], [8.57, 8.68, 8.66], [5.4, 0.22, 8.45], [7.75, 8.83, 5.35], [10.92, 10.97, 3.72], [1.34, 7.92, 1.6], [10.75, 10.54, 7.03], [3.31, 8.57, 10.19], [10.03, 5.92, 6.78], [0.02, 7.86, 4.44], [9.68, 2.58, 5.19], [5.91, 1.33, 5.02], [7.46, 10.45, 2.93]], "O": [[5.59, 7.94, 5.62], [3.02, 8.05, 6.72], [1.93, 10.49, 7.54], [5.13, 7.8, 10.81], [3.29, 8.43, 1.16], [0.68, 5.08, 7.98], [4.56, 10.19, 7.07], [6.96, 10.16, 9.13], [8.9, 1.29, 10.09], [10.0, 1.75, 3.39], [8.91, 4.31, 6.63], [8.79, 0.12, 1.62], [4.06, 1.71, 8.73], [9.09, 9.96, 4.13], [3.57, 4.78, 7.96], [0.76, 6.56, 5.95], [9.07, 9.3, 10.5], [6.28, 3.57, 1.71], [6.18, 5.52, 6.56], [2.22, 7.17, 9.04], [6.66, 9.65, 1.19], [1.86, 0.08, 3.2], [7.74, 2.39, 5.07], [3.77, 10.37, 9.59], [10.89, 1.02, 5.62], [6.71, 10.57, 4.91], [6.33, 1.23, 7.0], [5.34, 3.32, 5.83], [8.83, 9.88, 6.91], [9.0, 1.93, 7.45], [3.72, 3.41, 10.95], [6.57, 6.32, 1.65], [0.31, 9.6, 5.36], [7.46, 7.74, 7.16], [6.41, 1.33, 0.29], [10.35, 4.38, 4.46], [1.04, 4.7, 10.57], [10.17, 6.63, 3.02], [4.49, 6.89, 3.09], [10.87, 7.15, 0.38], [7.49, 7.26, 9.83], [6.43, 1.26, 2.92], [1.77, 2.82, 8.79], [1.86, 3.25, 1.67], [5.55, 5.32, 10.05], [5.98, 4.96, 3.95], [2.92, 9.81, 5.13], [5.2, 7.29, 8.35], [1.84, 5.96, 1.66], [4.16, 1.78, 1.79], [10.28, 3.31, 9.37], [4.06, 0.98, 4.45], [9.74, 6.85, 8.49], [9.33, 7.34, 5.5], [3.8, 5.76, 5.47], [10.7, 9.12, 8.47], [4.32, 9.59, 3.21], [1.89, 7.63, 3.7], [10.65, 4.4, 1.75], [7.14, 8.45, 3.37], [6.48, 3.18, 8.8], [2.18, 1.2, 0.06], [0.04, 9.1, 2.67], [0.04, 0.86, 8.63], [1.41, 8.98, 10.71], [8.34, 4.69, 2.71]], "Si": [[6.69, 4.96, 2.5], [6.0, 7.11, 6.95], [2.96, 2.38, 0.86], [0.73, 3.95, 9.17], [3.07, 9.68, 6.73], [5.96, 6.82, 9.8], [1.15, 4.63, 1.16], [5.76, 2.0, 1.6], [9.91, 5.05, 3.06], [3.3, 10.76, 3.82], [9.78, 1.83, 8.87], [5.2, 4.87, 5.37]], "Sr": [[9.01, 2.53, 1.24], [8.67, 7.62, 1.21]]}}, "density": {"method": "The volume that VASP's r²SCAN+rVV10 gave after the learned potential's quench.", "known_error": "It was 4% from the measured density (root mean square) in 45 oxide glasses and dense films.", "g_per_cm3": 6.33}, "thermal_conductivity": {"method": "Calculated by the harmonic theory of Allen and Feldman, in r²SCAN+rVV10 without spin, by our plane-wave PAW DFT code. That relaxed the cell's atoms again at its volume, to 0.003 eV/Å, and found its force constants by perturbation theory, at 500 eV and Γ. They were interpolated to 4×4×4 wavevectors, with the long-ranged forces of the Born charges. A mode's diffusivity sums its couplings to the others by the heat flux, and we gave that sum's delta function a Gaussian's standard deviation of 1.2 meV, which is four spacings of the lower half of the modes. The modes have Bose–Einstein statistics, and the structure is frozen at every temperature. Anharmonicity, the long free paths of sound waves, any electrons' heat and a film's interfaces are left out.", "known_error": "It usually reads low, and it failed its check on films. For about 55 bulk oxide glasses at room temperature, it gave a median 0.8 of the measured value, and 0.65 to 1.1 for eight in ten. About a quarter of those were measured as diffusivities, which we multiplied by our own heat capacities. For 19 oxide and nitride films the median was 0.8 too, but that range was 0.5 to 1.6, and it predicted the changes between one laboratory's films no better than assuming none. In–Zn and In–Ga–Zn oxides read 0.45 to 0.75, and no oxide of Hf or Zr could be checked. Other temperatures are nearly unchecked, and the cold values can be much lower still, as Si₃N₄'s was at 100 K.", "at_300_k_w_per_m_k": 0.695, "along_x_y_and_z_at_300_k_w_per_m_k": [0.701, 0.635, 0.748], "by_temperature_w_per_m_k": {"100 K": 0.357, "150 K": 0.486, "200 K": 0.578, "250 K": 0.645, "300 K": 0.695, "400 K": 0.76, "500 K": 0.799, "600 K": 0.823}}, "dielectric_response": {"method": "Perturbation theory in r²SCAN+rVV10 by our DFT code, on a shifted 2×2×2 mesh, with the ions' part from the harmonic modes at Γ. One soft mode can dominate that part in a cell.", "known_error": "These weren't themselves checked against measurements. In 356 oxide cells both constants were a median 2% above those of a method in VASP, whose static constant erred by about 25% against measured oxides. That one was 1.6 to 1.8 times too high for five of nine films with much La or Zr, and only 0.4 to 0.6 of the four highest measured constants, those of Nb₂O₅, SrTa₂O₆, LaLuO₃ and a bismuth borate.", "electronic_dielectric_constant": 3.36, "static_dielectric_constant": 11.4, "mean_born_charges_e": {"Hf": 4.7, "O": -2.14, "Si": 3.49, "Sr": 2.56}}, "run_times": ["r²SCAN+rVV10 relaxation, perturbation theory with a field and Allen–Feldman sums in our DFT code (100 atoms): 651 s on 16 vCPUs (AMD EPYC)."]}